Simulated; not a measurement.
{"formula": "FeBO3", "space_group": "R-3c", "property": "the gap in a hybrid made for molecules, with unscreened exchange at long range", "method": {"name": "a long-range corrected hybrid, starting from the crystal as relaxed in r²SCAN+U (U = 2.5 eV on Fe)", "program": "dft", "settings": {"hybrid": "LC-wPBE"}, "run_in": "LC-ωPBE", "as_run": ["The DFT code calculated the crystal as relaxed in r²SCAN+U, with no atom moved and in its magnetic order, in LC-ωPBE, which has no exact exchange at short range and 100% at long range, on PBE."], "in_general": "CAM-B3LYP (Yanai et al., 2004) and LC-ωPBE (Vydrov and Scuseria, 2006) lack a crystal's screening. Spin–orbit coupling and zero-point motion are left out. Allowing for those, in our tests CAM-B3LYP's gaps were 1 to 3 eV too wide in semiconductors and main-group oxides, and LC-ωPBE's 4 to 5, reaching 5 and 7 with partly filled d shells. CAM-B3LYP was within about 1 eV in alkali halides and alkaline-earth fluorides. The DFT code gives the levels and the moments. Our own scripts find the band edges, taking levels between the k-mesh's points from a like hybrid of shorter range."}, "notes": ["The DFT code calculated the crystal as relaxed in r²SCAN+U, with no atom moved and in its magnetic order, in LC-ωPBE, which has no exact exchange at short range and 100% at long range, on PBE."], "values": {"band_gap_by_LC-ωPBE_in_eV": 9.1}, "structure": {"cell": {"a": 4.633, "c": 14.535}, "sites": [["Fe", "6b", 0, 0, 0], ["B", "6a", 0, 0, 0.25], ["O", "18e", 0.2972, 0, 0.25]], "relaxed_in": "r²SCAN+U (U = 2.5 eV on Fe)", "starting_structure": "a measured one from the Crystallography Open Database"}, "notes_on_the_results": {"notes": ["Band gap (LC-ωPBE): 9.10 eV, direct, at the zone-boundary point k = (0.5, 0, 0.5). r²SCAN+U's own gap is 2.63 eV, and direct. Here k is in the reciprocal axes of the conventional cell.", "Moments in LC-ωPBE: Fe 4.11 (4.05 before) μB, with a net moment of 0.00 μB per formula unit."]}, "run_times": {"this_calculation": ["LC-ωPBE single point (10 atoms, 108 k-points, spin-polarised): 37 s on 16 vCPUs (Intel Xeon).", "The DFT code, double-range-separated hybrid single point with band energies (10 atoms, 108 k-points, bands at 4 k-points, spin-polarised): 1.9 min on 16 vCPUs (Intel Xeon).", "Together these used 41 vCPU-minutes."]}}